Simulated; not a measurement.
{"property": "hyperfine couplings of a paramagnetic defect, as ESR and ENDOR would see them", "host": "cubic BN", "formula": "BN", "defect": "Si on a site of B next to Si on a site of B", "symbol": "Si_B–Si_B", "charge": 1, "spin_S": "1/2", "method": "Every coupling is calculated by DFT, and not measured, in the plane-wave PAW program VASP 6.6.1 (a patched build), with the tensors as in Szász, Hornos, Marsman and Gali (Phys. Rev. B 88, 075202). Each is under its method's name: the screened hybrid HSE06; DD-PBE0, an unscreened hybrid with a share of 1/ε∞ = 0.224 of exact exchange (with ε∞ from r²SCAN in our DFT code); the meta-GGA r²SCAN; or the GGA PBEsol. With less exact exchange a trapped carrier tends to spread further. The cell has 216 sites, on r²SCAN's lattice from our DFT code, with the Γ point alone, a cutoff of 400 eV and the PAW files B, N and Si_GW. The starting structure and the spin came from an earlier search over sites, shapes and spins, in r²SCAN and HSE06 in our DFT code. HSE06 relaxed it at that spin, aiming at forces under 0.05 eV/Å. Each method was then made self-consistent at that one structure and spin, from HSE06's orbitals. The contact term includes VASP's perturbative term for the core's polarisation at B and N, which VASP finds with a GGA's potential in every method. It leaves out the frozen core's polarisation at Si. The calculation is scalar-relativistic, with no spin–orbit coupling, and so has no g shift and no orbital term. It has no vibrations either. Nuclear spins, moments and abundances are from EasySpin's table, after Stone (IAEA INDC(NDS)-0658 and 0650).", "lab_check": "For nuclei other than transition-metal guests' own, the method passed its check against 73 measured couplings of 45 centres: HSE06's median error in a coupling's size was 7%, with 65 within 30%. DD-PBE0's was 7%, r²SCAN's 10% and PBEsol's 19%. HSE06's median error in 16 measured quadrupole couplings' sizes was 8%, and 58 of 71 centres had the point group of their source's model. Signs weren't checked, and many of the measured values were read from abstracts or from others' tables. Another 8 measured centres have no finished calculation.", "known_error": "In tests in HSE06 on a few centres, the largest coupling of the atom with the most spin changed by up to 7% in a cell twice as large (5 centres, in SiC, AlN, Si₃N₄ and HfO₂), by up to 3% with a higher cutoff and finer grids (9 centres), and by under 1% when relaxed further (10). In the first two of those tests, weaker couplings changed by up to 11% and 6%. All of those were at the Γ point. For five more centres in smaller cells of InGaZnO₄, In₂O₃ and ZnO, three of them at a mean-value point, the higher cutoff and finer grids changed none by over 4%. In narrower gaps the spin reaches further, and the errors are larger: for Se⁺ in Si, in PBEsol, 512 sites on a mesh changed the nearest Si's coupling by about 20%, and a weaker one by over a factor of two. Each PAW file was tested on a few small radicals or free ions, against all-electron X2C in PySCF in the same functional, with the coupling's operator by our own code. Each isotope below has VASP's error in a for the worst test with s-like spin, and for the worst with pure p or d spin, whose a comes from polarisation alone, where there was such a test. Those errors are percentages of the all-electron HSE06 value, and a positive one lies on the side away from zero. With p or d spin, much of r²SCAN's and PBEsol's difference from HSE06 in a is this error in the core's treatment, so b and the atoms' spins compare the functionals more fairly. The field gradients weren't tested in that way. Quadrupole couplings of B, Zn, Ga, Ge and In may be somewhat off. Searching 61 defects again, with three times the random moves, found a lower state at 7 of their 183 stable charges (4%).", "definitions": "Couplings are for H = S·A·I, with the state's whole spin S, and include the sign of the isotope's magnetic moment. The isotropic part a is the contact term. The axial part b is half of the dipolar principal value of largest size, so an axial tensor has a + 2b along its axis and a − b across it. At g = 2, 28.0 MHz splits a line by 1 mT. Vzz is the electric field gradient's principal value of largest size, and η is |Vxx − Vyy|/|Vzz|. In the methods other than HSE06, b and Vzz are from the principal values whose axes lie nearest to HSE06's. An atom's spin is the net spin, in electrons, of all the space that is nearer to it than to any other atom, so a vacancy's is shared among its neighbours. The parts by angular momentum are those within its PAW sphere, which misses much of a diffuse orbital and can take in some of a neighbour's. Places are in Å from the defect's middle. They and the axes are in the Cartesian frame of the primitive cell below. A small v is a vacancy.", "structure_in_HSE06": {"in_words": "One Si lies on a 4-fold site of B, with 4 N at 1.70 to 1.73 Å. One Si lies on a 4-fold site of B, with 4 N at 1.70 to 1.73 Å. Those two atoms are 2.40 Å apart.", "atoms_as_element_x_y_z_spin": ["Si 0.00 -0.85 0.85 0.22", "Si 0.00 0.85 -0.85 0.22", "N 0.93 -1.92 -0.08 0.04", "N 0.93 -0.08 -1.92 0.04", "N 0.93 0.08 1.92 0.04", "N 0.93 1.92 0.08 0.04", "N -1.22 0.00 0.00 0.09", "N -1.00 1.85 -1.85 0.01", "N -1.00 -1.85 1.85 0.01"]}, "spin_on_all_atoms_by_element": {"HSE06": {"B": 0.23, "N": 0.34, "Si": 0.43}, "DD-PBE0": {"B": 0.24, "N": 0.34, "Si": 0.43}, "r²SCAN": {"B": 0.24, "N": 0.33, "Si": 0.42}, "PBEsol": {"B": 0.29, "N": 0.33, "Si": 0.37}}, "isotopes": {"²⁹Si": {"I": "1/2", "γ/2π_MHz/T": -8.465, "natural_abundance_percent": 4.6832, "tests_on_radicals": {"with s-like spin": {"all_electron_a_in_HSE06_MHz": -416, "VASP's_error_percent": {"HSE06": 1, "r²SCAN": -5, "PBEsol": 2}}, "with pure p spin": {"all_electron_a_in_HSE06_MHz": -145, "VASP's_error_percent": {"HSE06": 3, "r²SCAN": -15, "PBEsol": 8}}, "VASP's_error_in_b_in_HSE06_percent": -1}}, "¹⁴N": {"I": "1", "γ/2π_MHz/T": 3.078, "Q_barn": 0.02044, "natural_abundance_percent": 99.632, "tests_on_radicals": {"with s-like spin": {"all_electron_a_in_HSE06_MHz": 127, "VASP's_error_percent": {"HSE06": 2, "r²SCAN": 13, "PBEsol": 5}}, "with pure p spin": {"all_electron_a_in_HSE06_MHz": 26.2, "VASP's_error_percent": {"HSE06": 6, "r²SCAN": 67, "PBEsol": 22}}, "VASP's_error_in_b_in_HSE06_percent": 3}}, "¹¹B": {"I": "3/2", "γ/2π_MHz/T": 13.663, "Q_barn": 0.04059, "natural_abundance_percent": 80.1, "tests_on_radicals": {"with s-like spin": {"all_electron_a_in_HSE06_MHz": 375, "VASP's_error_percent": {"HSE06": 1, "r²SCAN": 2, "PBEsol": 4}}, "with pure p spin": {"all_electron_a_in_HSE06_MHz": -22.0, "VASP's_error_percent": {"HSE06": 99, "r²SCAN": -81, "PBEsol": 5}}, "VASP's_error_in_b_in_HSE06_percent": 2}}}, "about_the_shells": "No symmetry was imposed on the runs. The approximate point group has those of the crystal's operations that keep the nearby atoms within 0.07 Å (0.2 Å in a flexible network, if its bonds match), and the main spins and their couplings within 15%, in HSE06 or on a mesh if one was run. Spins and tensors are averaged over it, since the supercell and its k-point often have less symmetry than the defect. Where they split like nuclei by more than that, the group found is too low. A shell is the nuclei of one element that lie about as far from the defect's middle and whose principal values match within about 5% of the largest, by symmetry or by chance. Its values are their mean, and its place, neighbours and axis are those of one of them. Only the defect's own atoms, those with the most spin and the most strongly coupled are given, and none that lies nearly as close to the defect's image in the next cell. The values are for one frozen structure, whose spin can be gathered on fewer atoms than ESR finds. A real centre that hops or tunnels between like distortions shows their average, and one on another of the host's sites may differ.", "approximate_point_group": "C2v", "shells": [{"nucleus": "²⁹Si", "count": 2, "role": "the defect's own and the one with the most spin in HSE06", "place_Å": "0.00 -0.85 0.85", "neighbours": "4 N at 1.70 to 1.73 Å", "spin_on_each_atom": {"HSE06": 0.215, "DD-PBE0": 0.214, "r²SCAN": 0.211, "PBEsol": 0.187}, "spin_in_its_sphere_in_HSE06": {"s": 0.008, "p": 0.059, "d": 0.051}, "isotropic_a_MHz": {"HSE06": -61.3, "DD-PBE0": -61.1, "r²SCAN": -66.7, "PBEsol": -57.9}, "axial_b_MHz": {"HSE06": -23.6, "DD-PBE0": -23.5, "r²SCAN": -23.5, "PBEsol": -20.7}, "principal_values_in_HSE06_MHz": [-109, -37.8, -37.6], "axis_of_b_in_HSE06": "0.47 0.62 -0.62"}, {"nucleus": "¹⁴N", "count": 1, "place_Å": "-1.22 0.00 0.00", "from_the_nearest_atom_with_the_most_spin_Å": 1.71, "neighbours": "2 B at 1.52 Å and 2 Si at 1.71 Å", "spin_on_each_atom": {"HSE06": 0.09, "DD-PBE0": 0.089, "r²SCAN": 0.088, "PBEsol": 0.078}, "spin_in_its_sphere_in_HSE06": {"s": 0.013, "p": 0.046}, "isotropic_a_MHz": {"HSE06": 40.7, "DD-PBE0": 40.4, "r²SCAN": 42.2, "PBEsol": 33.5}, "core's_part_of_a_in_HSE06_MHz": -3.33, "axial_b_MHz": {"HSE06": 4.34, "DD-PBE0": 4.32, "r²SCAN": 4.41, "PBEsol": 3.63}, "principal_values_in_HSE06_MHz": [49.4, 36.6, 36.1], "axis_of_b_in_HSE06": "1.00 0.00 0.00", "quadrupole_coupling_eQVzz/h_MHz": {"HSE06": -0.92, "DD-PBE0": -0.93, "r²SCAN": -0.96, "PBEsol": -1.01}, "η_in_HSE06": 0.76}, {"nucleus": "¹⁴N", "count": 4, "place_Å": "0.93 -0.08 -1.92", "from_the_nearest_atom_with_the_most_spin_Å": 1.7, "neighbours": "3 B at 1.55 to 1.57 Å and 1 Si at 1.70 Å", "spin_on_each_atom": {"HSE06": 0.039, "DD-PBE0": 0.039, "r²SCAN": 0.039, "PBEsol": 0.035}, "spin_in_its_sphere_in_HSE06": {"s": 0.005, "p": 0.016}, "isotropic_a_MHz": {"HSE06": 17.2, "DD-PBE0": 17.1, "r²SCAN": 18.2, "PBEsol": 14.7}, "core's_part_of_a_in_HSE06_MHz": -1.11, "axial_b_MHz": {"HSE06": 1.77, "DD-PBE0": 1.76, "r²SCAN": 1.84, "PBEsol": 1.52}, "principal_values_in_HSE06_MHz": [20.7, 15.5, 15.3], "axis_of_b_in_HSE06": "-0.18 0.05 0.98", "quadrupole_coupling_eQVzz/h_MHz": {"HSE06": -0.68, "DD-PBE0": -0.68, "r²SCAN": -0.7, "PBEsol": -0.62}, "η_in_HSE06": 0.13}, {"nucleus": "¹⁴N", "count": 2, "place_Å": "-1.00 1.85 -1.85", "from_the_nearest_atom_with_the_most_spin_Å": 1.73, "neighbours": "3 B at 1.57 Å and 1 Si at 1.73 Å", "spin_on_each_atom": {"HSE06": 0.007, "DD-PBE0": 0.007, "r²SCAN": 0.007, "PBEsol": 0.008}, "spin_in_its_sphere_in_HSE06": {"s": 0.004, "p": 0.003}, "isotropic_a_MHz": {"HSE06": 12.1, "DD-PBE0": 12.2, "r²SCAN": 12.1, "PBEsol": 14.8}, "core's_part_of_a_in_HSE06_MHz": 0.04, "axial_b_MHz": {"HSE06": 0.38, "DD-PBE0": 0.38, "r²SCAN": 0.35, "PBEsol": 0.32}, "principal_values_in_HSE06_MHz": [12.8, 11.7, 11.7], "axis_of_b_in_HSE06": "0.51 -0.61 0.61", "quadrupole_coupling_eQVzz/h_MHz": {"HSE06": -0.74, "DD-PBE0": -0.74, "r²SCAN": -0.74, "PBEsol": -0.69}, "η_in_HSE06": 0.07}, {"nucleus": "¹¹B", "count": 2, "place_Å": "1.81 0.94 0.94", "from_the_nearest_atom_with_the_most_spin_Å": 2.55, "neighbours": "4 N at 1.53 to 1.58 Å", "spin_on_each_atom": {"HSE06": 0.036, "DD-PBE0": 0.036, "r²SCAN": 0.034, "PBEsol": 0.034}, "spin_in_its_sphere_in_HSE06": {"s": 0.001, "p": -0.002}, "isotropic_a_MHz": {"HSE06": 8.06, "DD-PBE0": 7.98, "r²SCAN": 7.34, "PBEsol": 7.61}, "core's_part_of_a_in_HSE06_MHz": 0.8, "axial_b_MHz": {"HSE06": 1.51, "DD-PBE0": 1.52, "r²SCAN": 1.32, "PBEsol": 1.48}, "principal_values_in_HSE06_MHz": [11.1, 6.64, 6.45], "axis_of_b_in_HSE06": "0.69 0.51 0.51", "quadrupole_coupling_eQVzz/h_MHz": {"HSE06": -0.51, "DD-PBE0": -0.51, "r²SCAN": -0.53, "PBEsol": -0.52}, "η_in_HSE06": 0.19}, {"nucleus": "¹⁴N", "count": 1, "place_Å": "2.67 0.00 0.00", "from_the_nearest_atom_with_the_most_spin_Å": 2.93, "neighbours": "4 B at 1.57 to 1.58 Å", "spin_on_each_atom": {"HSE06": 0.018, "DD-PBE0": 0.018, "r²SCAN": 0.018, "PBEsol": 0.017}, "spin_in_its_sphere_in_HSE06": {"s": 0.003, "p": 0.006}, "isotropic_a_MHz": {"HSE06": 8.55, "DD-PBE0": 8.6, "r²SCAN": 8.76, "PBEsol": 8.45}, "core's_part_of_a_in_HSE06_MHz": -0.32, "axial_b_MHz": {"HSE06": 0.76, "DD-PBE0": 0.76, "r²SCAN": 0.83, "PBEsol": 0.66}, "principal_values_in_HSE06_MHz": [10.1, 7.81, 7.76], "axis_of_b_in_HSE06": "1.00 0.00 0.00", "quadrupole_coupling_eQVzz/h_MHz": {"HSE06": 0.43, "DD-PBE0": 0.43, "r²SCAN": 0.43, "PBEsol": 0.41}, "η_in_HSE06": 0.05}, {"nucleus": "¹⁴N", "count": 2, "place_Å": "-0.96 -1.81 -1.81", "from_the_nearest_atom_with_the_most_spin_Å": 2.98, "neighbours": "4 B at 1.57 to 1.59 Å", "spin_on_each_atom": {"HSE06": 0.003, "DD-PBE0": 0.003, "r²SCAN": 0.003, "PBEsol": 0.004}, "spin_in_its_sphere_in_HSE06": {"s": 0.003}, "isotropic_a_MHz": {"HSE06": 9.41, "DD-PBE0": 9.54, "r²SCAN": 9.54, "PBEsol": 12.4}, "core's_part_of_a_in_HSE06_MHz": 0.21, "axial_b_MHz": {"HSE06": 0.21, "DD-PBE0": 0.21, "r²SCAN": 0.2, "PBEsol": 0.18}, "principal_values_in_HSE06_MHz": [9.82, 9.21, 9.19], "axis_of_b_in_HSE06": "0.43 0.64 0.64", "quadrupole_coupling_eQVzz/h_MHz": {"HSE06": 0.32, "DD-PBE0": 0.32, "r²SCAN": 0.32, "PBEsol": 0.31}, "η_in_HSE06": 0.59}, {"nucleus": "¹⁴N", "count": 2, "place_Å": "2.69 -1.83 -1.83", "from_the_nearest_atom_with_the_most_spin_Å": 3.92, "neighbours": "4 B at 1.53 to 1.57 Å", "spin_on_each_atom": {"HSE06": 0.006, "DD-PBE0": 0.006, "r²SCAN": 0.006, "PBEsol": 0.006}, "spin_in_its_sphere_in_HSE06": {"s": 0.002, "p": 0.003}, "isotropic_a_MHz": {"HSE06": 6.81, "DD-PBE0": 6.89, "r²SCAN": 7.14, "PBEsol": 8.87}, "core's_part_of_a_in_HSE06_MHz": -0.08, "axial_b_MHz": {"HSE06": 0.31, "DD-PBE0": 0.3, "r²SCAN": 0.31, "PBEsol": 0.25}, "principal_values_in_HSE06_MHz": [7.43, 6.51, 6.5], "axis_of_b_in_HSE06": "0.65 -0.54 -0.54", "quadrupole_coupling_eQVzz/h_MHz": {"HSE06": -0.27, "DD-PBE0": -0.27, "r²SCAN": -0.27, "PBEsol": -0.25}, "η_in_HSE06": 0.49}], "agreement_between_methods": {"about": "Each is against HSE06. The overlap is 1 − Σ|s − s′|/Σ(|s| + |s′|) over all atoms, and is 1 where their spins are the same. The counts and the mean are over the shells above that have a principal value of 5 MHz or more in HSE06, and the mean is of the changes' sizes, in the principal value whose axis lies nearest to that of HSE06's largest. DD-PBE0 has nearly HSE06's share of exact exchange in this host, so their agreement is little test.", "DD-PBE0": {"overlap_of_the_atoms'_spins": 1.0, "shells_with_the_same_sign_of_a": "8 of 8", "same_strongest_shell": true, "mean_change_in_the_largest_principal_value_percent": 1}, "r²SCAN": {"overlap_of_the_atoms'_spins": 0.98, "shells_with_the_same_sign_of_a": "8 of 8", "same_strongest_shell": true, "mean_change_in_the_largest_principal_value_percent": 4}, "PBEsol": {"overlap_of_the_atoms'_spins": 0.91, "shells_with_the_same_sign_of_a": "8 of 8", "same_strongest_shell": true, "mean_change_in_the_largest_principal_value_percent": 16}}, "host_crystal": {"space_group": "F-43m", "primitive_cell_Å": ["1.8049 -1.8049 0.0000", "-1.8049 0.0000 -1.8049", "1.8049 1.8049 0.0000"], "supercell_matrix": [[-3, 0, 3], [-3, 0, -3], [-3, -6, -3]], "nearest_image_Å": 10.8}, "run_times": ["a rough start in PBEsol or PBEsol+U, an HSE06 relaxation, and the couplings in HSE06 and then in the three other methods, in VASP (216 atoms): 3,339 s on 16 vCPUs (AMD EPYC)."]}